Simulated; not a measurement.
{"formula": "Ba2Nb5O9", "space_group": "P4/mmm", "property": "relaxed structure and formation energy", "method": {"name": "r²SCAN", "program": "dft", "known_error": "On oxides and halides in our tests, it missed measured formation enthalpies by 0.07 eV per atom and volumes by 1% on average. Its competing phases and elements may have used any of our builds. Put on one zero, their energies agreed within 0.13 meV per atom in nine of ten, but about one magnetic run in fifty ended in another state."}, "notes": ["A learned potential took the relaxation's first steps, and DFT finished it. No distortion of lower symmetry was looked for, except any that an order of spins or orbitals brings, so the crystal may be unstable against one.", "The hull is built from a list of measured and predicted phases of these elements, in the same method. Most of those were relaxed by a learned potential and then loosely by DFT, which in a few left the potential's cell as it was.", "In our tests the cohesive energies of 22 transition metals missed by 0.4 eV per atom on average, and a compound carries its elements' errors in proportion.", "The states at the Fermi level are averaged over about 0.1 eV.", "A label such as Nb1 counts that element's sites, in the structure's order.", "The formation energy is relative to bcc Ba, bcc Nb and O₂ molecules.", "Our list of phases has no other structure of this formula, so none was compared."], "values": {"formation_energy_eV_per_atom": -2.818, "energy_above_hull_meV_per_atom": 0, "cohesive_energy_eV_per_atom": 6.68, "band_gap_eV": 0.0, "states_at_fermi_level_per_eV_per_atom": 0.14, "unenhanced_sommerfeld_coefficient_mJ_per_K2_per_mol_of_atoms": 0.34, "density_g_per_cm3": 6.86, "volume_Å3_per_atom": 13.37, "magnetic_order": "none", "dimensions_of_bonding": 3, "is_polar": false, "nearest_neighbours_Å": {"Nb–O": 1.97, "Ba–O": 2.86}, "neighbours": {"Ba": "12 O (4 at 2.86, 4 at 2.93 and 4 at 2.96 Å) [BaO₁₂ cuboctahedron]", "Nb1": "6 O (2 at 1.97 and 4 at 2.09 Å) [NbO₆ octahedron]", "Nb2": "4 O (2 at 2.09 and 2 at 2.11 Å) and 8 Nb (4 at 2.89 and 4 at 2.96 Å)", "Nb3": "5 O (4 at 2.09 and 1 at 2.16 Å) and 4 Nb at 2.89 Å [NbO₅ square pyramid]", "O1": "4 Nb at 2.09 Å", "O2 and O3": "2 Nb at 1.97 to 2.16 Å (180° apart) and 4 Ba at 2.93 to 2.96 Å", "O4": "3 Nb (2 at 2.09 and 1 at 2.11 Å) and 2 Ba at 2.86 Å"}, "shortest_distances_of_other_pairs_Å": {"Ba–Nb": 3.6}, "lowest_mixture_of_other_formulas": [{"formula": "BaNb4O6", "space_group": "P4/mmm", "share_of_atoms": 0.688, "formation_energy_eV_per_atom": -2.667, "structure_is_from": "the Materials Project"}, {"formula": "BaNbO3", "space_group": "Pm-3m", "share_of_atoms": 0.312, "formation_energy_eV_per_atom": -3.116, "structure_is_from": "the Materials Project"}], "energy_above_that_mixture_meV_per_atom": -11}, "measured": ["Measured at an unlisted temperature: a = 4.171 Å and c = 12.226 Å (Iwasaki et al., Journal of Alloys and Compounds 308, 109, 2000; COD 1521264). The relaxed volume is 0.6% larger. In the measured cell, the relaxed fractional coordinates put every atom within 0.10 Å of its measured place.", "Measured: volume 13.29 Å³/atom (diffraction)."], "structure": {"cell": {"a": 4.179, "c": 12.246}, "sites": [["Ba", "2g", 0, 0, 0.1681], ["Nb", "1c", 0.5, 0.5, 0], ["Nb", "2e", 0, 0.5, 0.5], ["Nb", "2h", 0.5, 0.5, 0.337], ["O", "1b", 0, 0, 0.5], ["O", "2f", 0, 0.5, 0], ["O", "2h", 0.5, 0.5, 0.1606], ["O", "4i", 0, 0.5, 0.3273]], "relaxed_in": "r²SCAN", "before_relaxation": {"source": "a measured one from the Crystallography Open Database", "space_group": "P4/mmm", "cell": {"a": 4.171, "c": 12.226}, "sites": [["Ba", "2g", 0, 0, 0.1681], ["Nb", "1c", 0.5, 0.5, 0], ["Nb", "2e", 0, 0.5, 0.5], ["Nb", "2h", 0.5, 0.5, 0.3375], ["O", "1b", 0, 0, 0.5], ["O", "2f", 0, 0.5, 0], ["O", "2h", 0.5, 0.5, 0.1622], ["O", "4i", 0, 0.5, 0.3353]]}}, "notes_on_the_results": {"notes": ["Through its 12 O, Ba shares faces with 5 Ba and 8 Nb, and corners with 8 Ba and 4 Nb. Through its 6 O, Nb1 shares faces with 8 Ba, and corners with 6 Nb (Nb–O–Nb 180°). Through its 4 O, Nb2 shares corners with 4 Ba and 10 Nb (Nb–O–Nb 87 to 180°). Through its 5 O, Nb3 shares faces with 4 Ba, and corners with 9 Nb (Nb–O–Nb 87 to 180°).", "The relaxed crystal is itself among the listed phases, one from the Materials Project, and the Materials Project or the COD lists a sample in its space group.", "No lower state came from starting with parallel or opposed spins."]}, "run_times": {"relaxation_and_ground_state": ["r²SCAN single point, 12 runs: from 7 s (16 atoms, 100 k-points, spin-polarised, light settings) to 93 s (32 atoms, 75 k-points, spin-polarised, light settings) on 4 vCPUs, summing to 3.9 min.", "r²SCAN relaxation (16 atoms, 243 k-points, 5 steps): 34 s on 4 vCPUs (Intel Xeon Platinum 8488C).", "r²SCAN single point with band energies (16 atoms, 196 k-points, bands at 121 k-points): 21 s on 4 vCPUs (Intel Xeon 6975P-C).", "Together these used 19 vCPU-minutes."]}}